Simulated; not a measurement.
{"series": "The resistance of grain boundaries in Ta (bcc): symmetric tilt about [001]", "what_changes": "the tilt angle, which is 0° on (100). A member keeps its usual name, which may be another description of the same boundary.", "about": "These values are gathered from the members' own records, and the series may have further members that aren't given here. A pair of members is compared in the methods that have both. The methods disagree on it if two put it in opposite orders, each by more than any stated margin, and it's otherwise too close to tell if one is within that margin. Signs are counted likewise. A percentage is null where the mean size is within the margin. Agreement between methods doesn't show that they're right.", "quantities": [{"quantity": "the specific resistance at 300 K, in fΩ m²", "methods_and_checks": ["Landauer transmission from plane-wave DFT, in r²SCAN, PBEsol, LAK (the meta-GGA of Lebeda, Aschebrock and Kümmel) and PBEsol+SOC (with spin–orbit coupling), across one flat, ordered boundary that r²SCAN relaxed from potentials' proposals. The resistance leaves out the perfect crystals' ballistic one. This method missed its lab check. As a share of what measured polycrystals show for each boundary crossed, which is itself uncertain by up to twofold, the median resistance of clean coincidence boundaries was about 90% in Al, 20% in Cu and 20% in Ni. Against less certain measurements it was about 50% in Au and 80% in Mo. Aluminium's coherent twin resisted 9 times as much as in its one measurement, in each of two programs. Earlier studies by this method missed too, as real boundaries in bulk metals resisted more than the calculated ones."], "members": [{"member": "Σ61 (11 1 0)[001] symmetric tilt boundary, at 10.4°", "r²SCAN": 0.324, "PBEsol": 0.303, "LAK": 0.344, "PBEsol+SOC": 0.31}, {"member": "Σ41 (910)[001] symmetric tilt boundary, at 12.7°", "note": "Few or none of the search's random starts led straight to this form, so a lower one may well exist.", "r²SCAN": 0.396, "PBEsol": 0.369, "LAK": 0.427, "PBEsol+SOC": 0.377}, {"member": "Σ25 (710)[001] symmetric tilt boundary, at 16.3°", "r²SCAN": 0.461, "PBEsol": 0.429, "LAK": 0.49, "PBEsol+SOC": 0.436}, {"member": "Σ13 (510)[001] symmetric tilt boundary, at 22.6°", "r²SCAN": 0.514, "PBEsol": 0.483, "LAK": 0.573, "PBEsol+SOC": 0.494}, {"member": "Σ17 (410)[001] symmetric tilt boundary, at 28.1°", "r²SCAN": 0.619, "PBEsol": 0.581, "LAK": 0.677, "PBEsol+SOC": 0.592}, {"member": "Σ65 (11 3 0)[001] symmetric tilt boundary, at 30.5°", "r²SCAN": 0.632, "PBEsol": 0.596, "LAK": 0.686, "PBEsol+SOC": 0.608}, {"member": "Σ5 (310)[001] symmetric tilt boundary, at 36.9°", "r²SCAN": 1.32, "PBEsol": 1.22, "LAK": 1.43, "PBEsol+SOC": 1.23}, {"member": "Σ29 (520)[001] symmetric tilt boundary, at 43.6°", "r²SCAN": 0.76, "PBEsol": 0.702, "LAK": 0.839, "PBEsol+SOC": 0.717}, {"member": "Σ29 (730)[001] symmetric tilt boundary, at 46.4°", "r²SCAN": 0.791, "PBEsol": 0.732, "LAK": 0.879, "PBEsol+SOC": 0.746}, {"member": "Σ5 (210)[001] symmetric tilt boundary, at 53.1°", "note": "Its disturbed atoms lie in separate layers, or spread over more than 9 Å, so it may include a fault beside the named boundary, and its values are those of the whole. The bicrystal in which it was searched was distorted even in its grains' middles, so thicker grains may have another form.", "r²SCAN": 1.23, "PBEsol": 1.15, "LAK": 1.37, "PBEsol+SOC": 1.16}, {"member": "Σ53 (950)[001] symmetric tilt boundary, at 58.1°", "note": "The bicrystal in which it was searched was distorted even in its grains' middles, so thicker grains may have another form.", "r²SCAN": 0.684, "PBEsol": 0.644, "LAK": 0.745, "PBEsol+SOC": 0.655}, {"member": "Σ17 (530)[001] symmetric tilt boundary, at 61.9°", "r²SCAN": 0.648, "PBEsol": 0.612, "LAK": 0.715, "PBEsol+SOC": 0.624}, {"member": "Σ13 (320)[001] symmetric tilt boundary, at 67.4°", "r²SCAN": 0.601, "PBEsol": 0.566, "LAK": 0.655, "PBEsol+SOC": 0.577}, {"member": "Σ37 (750)[001] symmetric tilt boundary, at 71.1°", "r²SCAN": 0.541, "PBEsol": 0.512, "LAK": 0.582, "PBEsol+SOC": 0.524}, {"member": "Σ65 (970)[001] symmetric tilt boundary, at 75.8°", "r²SCAN": 0.503, "PBEsol": 0.473, "LAK": 0.551, "PBEsol+SOC": 0.484}], "agreement": {"margin": 0.02, "all methods": {"on_each_member's_sign": {"agree": 15, "disagree": 0}, "on_each_pair's_order": {"agree": 100, "disagree": 0, "too_close_to_tell": 5}}, "PBEsol against r²SCAN": {"on_each_member's_sign": {"agree": 15, "disagree": 0}, "on_each_pair's_order": {"agree": 101, "disagree": 0, "too_close_to_tell": 4}, "mean_difference": -0.0435, "mean_absolute_difference_as_percent_of_the_mean_size": 6.5, "mean_absolute_difference_in_changes_between_members_as_percent_of_their_mean_size": 7.6}, "LAK against r²SCAN": {"on_each_member's_sign": {"agree": 15, "disagree": 0}, "on_each_pair's_order": {"agree": 100, "disagree": 0, "too_close_to_tell": 5}, "mean_difference": 0.0626, "mean_absolute_difference_as_percent_of_the_mean_size": 9.4, "mean_absolute_difference_in_changes_between_members_as_percent_of_their_mean_size": 11.9}, "PBEsol+SOC against r²SCAN": {"on_each_member's_sign": {"agree": 15, "disagree": 0}, "on_each_pair's_order": {"agree": 101, "disagree": 0, "too_close_to_tell": 4}, "mean_difference": -0.0327, "mean_absolute_difference_as_percent_of_the_mean_size": 4.9, "mean_absolute_difference_in_changes_between_members_as_percent_of_their_mean_size": 7.2}}}]}